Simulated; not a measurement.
{"step": "SiH3* → SiH2* + H*", "covered_by": "Si*, 14 in the cell, or 14.4 a nm²", "face": "CsCl-type RuSi(110)", "about": "Part of a network of reactions for the thermal atomic layer deposition of RuSi on itself. The slab was cut from the crystal at rev-vdW-DF2's lattice (a = 2.931 Å), and is 6.3 Å thick, with its lowest 50% of atoms held and Ru and Si outermost. In rev-vdW-DF2 it had the lowest surface energy of 8 endings of 5 low-index faces that aren't polar, each in its smallest cell, at chemical potentials midway between those of the film's equilibria with its two neighbouring solids. In rev-vdW-DF2's tests of this slab with Cl, CO and an adatom, a finer k-mesh than the energies' moved an energy of adsorption by up to 0.03 eV (1.5%), a wider cell (where the site was the same) by 0.02 eV (1.1%), and more held layers by 0.04 eV (2.2%), where the percentages are of those energies' mean size. The film is taken to be this form of the crystal, though it may grow in another, or be amorphous.", "method": "Plane-wave PAW DFT in our DFT code. rev-vdW-DF2 made the structures and vibrations, from starts that learned potentials proposed, and r²SCAN+rVV10, optB88-vdW and RPBE are single points on those structures. optB88-vdW is close kin to rev-vdW-DF2, so their agreement shows little. RPBE has no dispersion, so it binds large fragments too weakly, to the slab and to each other. A star marks what is adsorbed. Energies are electronic, with no zero-point energy unless they say so. PET-MAD ran with D3 dispersion. The slab is Ru32Si32, with its lowest 32 atoms held, in a cell of 0.97 nm² by 25 Å, with a dipole correction. Its k-mesh is 2×2 shifted for structures and 3×3 for energies, which are extrapolated from a Gaussian smearing of 0.2 eV. Each energy had a search for lower electronic states. rev-vdW-DF2's also tested for a magnet, and the other methods have spin only where it found one. In a bond or a structure the slab's atoms are marked (s) and the layer's (l), and z is from the slab's highest atom under the layer alone. Atoms count as bonded within 1.22 times the sum of their covalent radii plus 0.1 Å, and hollows of different stacking aren't told apart. Wavenumbers are with the slab held still, so by the reduced mass the stretch of a bond to one of its atoms is too low, by up to about half where that atom is much the lighter. The layer is held still too, so the stretch of a heavy atom's bond to one of its light atoms can be several times too low. The layer serves as the surface. Its atoms stay near their places in the lowest arrangement found in which all touch the slab, and none of the slab's moves by over about 1.8 Å. Each energy is taken against that layer alone. Whatever the equation names is added to the whole layer. Whether such a layer would form, or last at a process's temperature, isn't tested here. Each reactant and product is at its lowest found, in a cell of its own with the whole layer.", "the_layer_alone_in_rev-vdW-DF2": {"copies_by_their_bonds": {"Si to 1 Ru and 1 Si": 10, "Si to 2 Ru and 1 Si": 4}, "contacts_of_bonding_length_between_copies": {"Si–Si": 22}}, "search": "The learned potential PET-MAD began 18 scans and 40 guesses with the bonds half made, and refined the lowest. DFT tried 3 of its lowest paths, and a lower one may exist. Moves between sites are taken to be faster than the step.", "known_errors": ["Against 15 barriers of small molecules on Ru, Rh, Ir and NiAl, derived from measurements (three are those of functionals that match molecular beams, one of them RPBE), the mean absolute error was 0.41 eV (46% of the mean size) in rev-vdW-DF2, 0.50 (55%) in r²SCAN+rVV10, 0.35 (39%) in optB88-vdW and 0.16 (18%) in RPBE. On average rev-vdW-DF2 put the 7 from the gas 0.56 eV (77%) too low, the 5 splittings on the surface 0.29 eV (31%) too low and the 3 recombinations 0.28 eV (22%) too high. In rev-vdW-DF2, 29 differences between them of over 0.2 eV (0.87 on average) were 58% off, and 86% had the right sign. So rev-vdW-DF2 missed our pass mark (0.2 eV and 25%, with differences under 50% off and 85% right in sign). RPBE met it. Trends between faces are barely tested. No measured case had a halogen, a precursor or a large ligand, or was on Mo or a silicide.", "That check is of clean faces. Among spectators only two values were checked, water's binding among O on Ru and CO's barrier to burning among O on Rh (with 0.44 of a layer, against the measured 0.5), and the mean absolute error was 0.18 eV (20% of the mean size) in rev-vdW-DF2, 0.33 (37%) in r²SCAN+rVV10, 0.18 (21%) in optB88-vdW and 0.27 (30%) in RPBE. These are too few for a pass.", "A lower arrangement may exist. A fragment that is no step's reactant has seldom had such a start.", "Of 161 random states and tops on covered faces, a search twice as long from another seed found one lower by over 0.1 eV for 29 (18%), by 1.12 eV at most, and only a higher one for 25. It found one for 1 of the 2 that had none.", "In 14 random cases with no spin in the narrower cells, VASP's r²SCAN+rVV10 gave the saddles' heights over their two ends within 0.008 eV of this program's on average (1.0% of their mean size), and 0.04 eV at worst."], "outcome": "The top is a saddle that was converged on DFT's forces, with a negative curvature along its mode. DFT relaxations from its two sides gave the structures before and after it. Those could stop at 0.05 eV/Å, so either may be a shelf and no true minimum.", "top_above_the_reactants_eV": {"covered": {"rev-vdW-DF2": 0.88, "r²SCAN+rVV10": 0.83, "optB88-vdW": 0.97, "RPBE": 1.16, "range": "0.33 eV, 34% of their mean size (0.14 eV without RPBE)"}, "clean": {"rev-vdW-DF2": 0.61, "r²SCAN+rVV10": 0.72, "optB88-vdW": 0.64, "RPBE": 0.67}}, "top_above_the_products_eV": {"covered": {"rev-vdW-DF2": 0.97, "r²SCAN+rVV10": 0.99, "optB88-vdW": 1.11, "RPBE": 1.04, "range": "0.14 eV, 14% of their mean size (0.14 eV without RPBE)"}, "clean": {"rev-vdW-DF2": 0.31, "r²SCAN+rVV10": 0.35, "optB88-vdW": 0.34, "RPBE": 0.34}}, "reaction_energy_eV": {"covered": {"rev-vdW-DF2": -0.09, "r²SCAN+rVV10": -0.16, "optB88-vdW": -0.15, "RPBE": 0.13, "range": "0.29 eV, 219% of their mean size (0.07 eV without RPBE)", "signs": "differ, but only by RPBE's"}, "clean": {"rev-vdW-DF2": 0.3, "r²SCAN+rVV10": 0.36, "optB88-vdW": 0.3, "RPBE": 0.33}}, "rise_of_the_top_from_the_clean_face_eV": {"rev-vdW-DF2": 1.17, "r²SCAN+rVV10": 1.17, "optB88-vdW": 1.01, "RPBE": 1.1, "range": "0.16 eV, 14% of their mean size (0.16 eV without RPBE)", "signs": "agree"}, "rates": {"about": "By transition-state theory, at kT/h over the highest in free energy of the top and the two sides, with no tunnelling, diffusion or count of equivalent paths. Where two fragments meet, a constant is per site, and is to be multiplied by both coverages. The adsorbate's atoms vibrate harmonically on a rigid slab, with imaginary modes and those under 50 cm⁻¹ raised to that, which understates the entropy of what is loosely bound. They leave out the layer's own vibrations and the entropy of its arrangements.", "°C": [200, 300, 400], "forward": {"rev-vdW-DF2_zero_point_change_to_the_top_eV": -0.07, "rev-vdW-DF2_prefactor_over_the_top_at_300_°C_per_s": "3.8e+11", "log10_rate_constant_per_s": {"rev-vdW-DF2": [2.9, 4.5, 5.5], "r²SCAN+rVV10": [3.5, 4.9, 5.9], "optB88-vdW": [2.0, 3.7, 4.9], "RPBE": [0.0, 2.0, 3.4], "range": [3.5, 2.9, 2.5], "range_without_RPBE": [1.5, 1.2, 1.0]}}, "backward": {"rev-vdW-DF2_zero_point_change_to_the_top_eV": -0.07, "rev-vdW-DF2_prefactor_over_the_top_at_300_°C_per_s": "7.0e+12", "log10_rate_constant_per_s": {"rev-vdW-DF2": [3.1, 4.9, 6.1], "r²SCAN+rVV10": [3.0, 4.8, 6.0], "optB88-vdW": [1.7, 3.6, 5.0], "RPBE": [2.5, 4.3, 5.6], "range": [1.4, 1.3, 1.1], "range_without_RPBE": [1.4, 1.3, 1.1]}}}, "in_rev-vdW-DF2": {"apart": {"SiH3*": "Si to 1 Si", "H*": "H to 1 Si", "SiH2*": "Si to 2 Si"}, "along_the_path": {"before": {"eV_against_the_top_on_the_structures_mesh": -0.6, "parting_Si1–H3_Å": 1.5, "bonded": "Si to 1 Si"}, "top": {"eV_against_the_top_on_the_structures_mesh": 0.0, "parting_Si1–H3_Å": 1.79, "bonded": "Si to 2 Si; H to 1 Si"}, "after": {"eV_against_the_top_on_the_structures_mesh": -0.74, "parting_Si1–H3_Å": 3.54, "bonded": "Si to 2 Si; H to 1 Si"}}, "at_the_top": {"bonds_to_the_slab_Å": {"Si1–Si(l)": [2.3, 2.71], "H3–Si(l)": [1.71]}, "own_bonds_Å": {"Si1–H2": 1.49, "Si1–H3": 1.79, "Si1–H4": 1.49}, "bader_charge_e": -0.32, "bader_charges_e": {"Si1": 1.52, "H2": -0.62, "H3": -0.58, "H4": -0.62}, "work_function_eV": {"the_layer_alone": 4.31, "with_it": 4.18}, "wavenumbers_cm-1": "204i 140 228 354 426 484 688 836 870 1099 2111 2146", "structure_Å": "Si1 0.00 0.00 4.04; H2 -1.40 0.19 4.54; H3 0.26 1.77 3.98; H4 0.96 -0.45 5.10; Si(l) 0.78 -0.21 1.89; Si(l) -0.68 -2.09 2.46; Si(l) 0.18 2.55 2.46"}}, "doubts": ["Some of these results are doubtful; see the notes after them."], "notes_on_the_results": {"doubts": ["SiH3* moves distant atoms of the slab or the layer by up to 1.03 Å, so its energy may include a change of the face itself.", "H* moves distant atoms of the slab or the layer by up to 1.03 Å, so its energy may include a change of the face itself.", "SiH2* moves distant atoms of the slab or the layer by up to 0.41 Å, so its energy may include a change of the face itself."]}, "run_times": ["a search for a fragment's layers with the learned potential PET-MAD (84 atoms): 1,604 s on 16 vCPUs (AMD EPYC).", "anneals by molecular dynamics, and relaxations with a learned potential, and not DFT (78 atoms): 102 s on one shared H100.", "relaxations with a learned potential, and not DFT (78 atoms): 2 s on one shared H100.", "rev-vdW-DF2 relaxation of a slab in our DFT code, 5 runs (78 atoms): 53 to 91 s each on 16 vCPUs (AMD EPYC, Intel Xeon).", "rev-vdW-DF2 single point on a slab in our DFT code, with a search for lower electronic states, 4 runs (78 to 82 atoms): 32 to 257 s each on 16 vCPUs (AMD EPYC, Intel Xeon).", "a search for a fragment's poses with the learned potential PET-MAD (82 atoms): 156 s on 16 vCPUs (Intel Xeon).", "a search for a step's saddles with the learned potential PET-MAD (82 atoms): 977 s on 16 vCPUs (AMD EPYC).", "rev-vdW-DF2 search for a saddle and its ends in our DFT code, with the learned potential PET-MAD choosing the steps (82 atoms): 954 s on 16 vCPUs (Intel Xeon).", "r²SCAN+rVV10 single point on a slab in our DFT code, with a search for lower electronic states, 2 runs (78 to 82 atoms): 114 to 236 s each on 16 vCPUs (AMD EPYC, Intel Xeon).", "optB88-vdW single point on a slab in our DFT code, with a search for lower electronic states, 2 runs (78 to 82 atoms): 30 to 37 s each on 16 vCPUs (AMD EPYC).", "RPBE single point on a slab in our DFT code, with a search for lower electronic states, 2 runs (78 to 82 atoms): 26 to 58 s each on 16 vCPUs (AMD EPYC, Intel Xeon).", "rev-vdW-DF2 force constants of an adsorbate by finite differences in our DFT code (82 atoms): 340 s on 16 vCPUs (Intel Xeon)."]}